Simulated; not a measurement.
{"formula": "EuCuScSeS2", "space_group": "Cmcm", "property": "magnetic ordering temperature, exchange couplings and magnons", "method": {"name": "r²SCAN+U (U = 5.4 eV on Eu) linear response, with a classical Monte Carlo", "program": "The DFT code and UppASD 6.0.2", "known_error": "It gave 0.5 to 2.9 times the measured one, and came within a quarter for none."}, "notes": ["These values belong to the calculated collinear order, which may well not be the real one, and another order would have others.", "The spins are turned slightly, with all the electrons free to relax, and the energy is mapped on E = −Σ J e·e over pairs of unit vectors, so a positive J favours parallel spins.", "The Curie–Weiss temperature is much rougher than an ordering temperature, and can have the wrong sign where couplings compete.", "A coupling's neighbours are the number of such pairs that an atom of its first site has, on average.", "With the same couplings, quantum spins S would have mean-field and Curie–Weiss temperatures (S + 1)/S times as large as these classical ones.", "The model leaves out the spins' dipolar energy, which matters where they order at a few kelvin.", "With a U the couplings and magnons may still be too strong. Classical spins order too low, which can hide that in the temperature.", "The remaining notes are on the crystal's structure and ground state.", "r²SCAN can make the volume of a compound of divalent Eu 5% too small.", "r²SCAN puts europium's filled 4f states too high, so the real gap may be much wider than r²SCAN's.", "r²SCAN can choose the wrong magnetic order, or give one to a crystal that really has none."], "caution": "The crystal's structure or ground state is in some doubt; see the notes after the results.", "structure": {"cell": {"a": 3.843, "b": 12.97, "c": 10.007}, "sites": [["Eu", "4c", 0, 0.2352, 0.25], ["Cu", "4c", 0, 0.5278, 0.25], ["Sc", "4a", 0, 0, 0], ["Se", "4c", 0, 0.9145, 0.25], ["S", "8f", 0, 0.3703, 0.5641]], "relaxed_in": "r²SCAN", "starting_structure": "a calculated one from the Open Quantum Materials Database"}, "values": {"curie_temperature_K": 5.9, "mean_field_temperature_K": 13, "curie_weiss_temperature_K": 13, "model_keeps_the_order": true, "magnon_bandwidth_meV": 1.7, "spin_wave_stiffness_meV_Å2": 1.9, "exchange_stiffness_pJ_per_m": 0.04, "mean_spins_with_what_they_induce_μB": {"Eu": 7.0}, "chief_couplings": [{"pair": "Eu–Eu", "distance_Å": 3.84, "neighbours": 2, "J_meV": 1.39}, {"pair": "Eu–Eu", "distance_Å": 5.37, "neighbours": 4, "J_meV": 0.04}, {"pair": "Eu–Eu", "distance_Å": 6.76, "neighbours": 4, "J_meV": 0.08}]}, "ground_state": {"method": "r²SCAN", "program": "dft", "energy_above_hull_meV_per_atom": 22, "magnetic_order": "ferromagnetic", "kind_of_order_is_decided_in_this_method": false}, "notes_on_the_results": {"notes": ["Europium's couplings are weak, so they can be sensitive to the PAW data, to the U, and to the orbitals on which that acts, which here are orthogonalised pseudo-atomic ones.", "In this calculation it is an insulator.", "All of one atom's couplings add up to: Eu +3.28 meV. The model fades them out between 7 and 14 Å, and each sum is of the faded ones, though the chief couplings are given whole.", "In the model this order is stable against every small turn, so no spiral, canting or other order lies lower.", "The magnons are from linear spin-wave theory without anisotropy. Their stiffness is the geometric mean of three principal values that run from 0.62 to 6.1 meV Å².", "The response is on a k-mesh of 108 points, with a smearing of 0.05 eV.", "The remaining notes are on the crystal's structure and ground state.", "The magnetic order is undecided, since the lowest states are too close to rank with confidence."]}, "run_times": {"this_property": ["r²SCAN+U single point (12 atoms, 81 k-points, spin-polarised, light settings): 35 s on 4 vCPUs (Intel Xeon).", "r²SCAN+U single point with exchange couplings (12 atoms, 108 k-points, spin-polarised): 5.4 min on 8 vCPUs (Intel Xeon).", "UppASD, classical Heisenberg Monte Carlo temperature scan with the model's ground state and spin waves (2 spins and 90 couplings per cell, supercells of some thousands of spins): 80 s on 2 vCPUs (AMD EPYC).", "Together these used 48 vCPU-minutes."]}}